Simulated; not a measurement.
{"formula": "TlAsS2", "space_group": "P2_1/c", "property": "relaxed structure and ground state", "method": {"name": "rev-vdW-DF2", "program": "VASP 6.6.1", "in_general": "The crystal is relaxed with density functional theory in VASP, a plane-wave PAW code, using rev-vdW-DF2, a nonlocal van der Waals functional, with spin. DFT starts from a learned potential's guess (PET-MAD or PET-OMat) where that lies near the starting structure, and from the starting structure too where the guess goes far. A few collinear magnetic orders are tried wherever a moment survives, and the relaxation keeps the starting symmetry unless such an order lowers it. All this is at 0 K, for perfectly ordered crystals, without zero-point energy, spin–orbit coupling or a Hubbard U. VASP gives the energies, forces and stresses, and our own optimiser moves the atoms and the cell, with the stress corrected for the finite cutoff.", "caveats": ["Spin–orbit coupling, which is left out, may narrow this gap. In our tests on 202 insulators with thallium, pooled over methods from PBE and r²SCAN to hybrids and G₀W₀, it took 0.15 eV off the gap in the median, and up to 1.0."]}, "values": {"volume_Å3_per_atom": 26.14, "density_g_per_cm3": 5.45, "formation_energy_eV_per_atom": -0.297, "band_gap_eV": 1.47, "least_direct_gap_eV": 1.54, "magnetic_order": "none"}, "structure": {"cell": {"a": 6.12, "b": 11.42, "c": 12.374, "beta": 104.71}, "sites": [["Tl", "4e", 0.163, 0.1833, 0.0573], ["Tl", "4e", 0.2717, 0.5608, 0.8997], ["As", "4e", 0.2272, 0.6657, 0.1929], ["As", "4e", 0.4551, 0.0893, 0.8618], ["S", "4e", 0.1912, 0.5623, 0.6503], ["S", "4e", 0.2637, 0.0404, 0.6778], ["S", "4e", 0.2848, 0.6805, 0.3758], ["S", "4e", 0.4129, 0.2083, 0.332]], "relaxed_in": "rev-vdW-DF2", "starting_structure": "a measured one from the Crystallography Open Database", "before_relaxation": {"space_group": "P2_1/c", "cell": {"a": 6.114, "b": 11.313, "c": 12.296, "beta": 104.21}, "sites": [["Tl", "4e", 0.1628, 0.1879, 0.0523], ["Tl", "4e", 0.2644, 0.5557, 0.8989], ["As", "4e", 0.227, 0.6649, 0.1948], ["As", "4e", 0.466, 0.0863, 0.8647], ["S", "4e", 0.188, 0.557, 0.651], ["S", "4e", 0.271, 0.039, 0.683], ["S", "4e", 0.285, 0.689, 0.378], ["S", "4e", 0.425, 0.212, 0.333]]}}, "measured": ["Measured at an unlisted temperature: a = 6.114 Å, b = 11.313 Å, c = 12.296 Å and β = 104.21° (Balić-Žunić et al., Neues Jahrbuch für Mineralogie, Abhandlungen 168, 213, 1995; COD 9011731). The relaxed volume is 1.5% larger. In the measured cell, the relaxed fractional coordinates put every atom within 0.10 Å of its measured place."], "notes_on_the_results": {"notes": ["Relaxed TlAsS₂: space group P2_1/c, 32 atoms in the primitive cell, 26.14 Å³ per atom, 5.45 g/cm³", "Neighbours: Tl1 has 6 S at 3.02 to 3.48 Å and 1 As at 3.52 Å [1 more S at 3.72 Å]. Tl2 has 5 S at 2.97 to 3.36 Å and 1 Tl at 3.52 Å [1 more S at 3.64 Å]. As1 has 3 S (1 at 2.21, 1 at 2.35 and 1 at 2.38 Å) [AsS₃ trigonal pyramid]. As2 has 3 S (1 at 2.23, 1 at 2.34 and 1 at 2.35 Å) and 1 Tl at 3.52 Å. S1 and S3 have 1 As at 2.21 to 2.23 Å and 3 Tl at 2.97 to 3.27 Å. S2 has 2 As at 2.35 and 2.38 Å (101° apart) and 3 Tl (1 at 3.18, 1 at 3.23 and 1 at 3.48 Å). S4 has 2 As at 2.34 and 2.35 Å (99° apart) and 2 Tl at 3.36 and 3.37 Å.", "DFT ends in this structure both from the starting structure and from a learned potential's guess.", "Formation energy: −0.297 eV per atom, from hcp Tl (space group P6_3/mmc), grey As (space group R-3m) and orthorhombic S₈ (space group Fddd).", "Magnetism: no moments survive from a start with parallel spins.", "Band gap (rev-vdW-DF2): 1.47 eV, indirect, from a point near k = (0.44, 0, −0.26) to Γ. The least direct gap is 1.54 eV, at the zone-boundary point k = (0.5, 0, 0). Spin–orbit coupling, which is left out, may narrow this gap. In our tests on 202 insulators with thallium, pooled over methods from PBE and r²SCAN to hybrids and G₀W₀, it took 0.15 eV off the gap in the median, and up to 1.0. Here k is in the reciprocal axes of the conventional cell."]}, "run_times": {"this_calculation": ["The learned potential PET-MAD, first guess at the structure, which DFT may not use (32 atoms): 12 s on 4 vCPUs (Intel Xeon).", "VASP, rev-vdW-DF2 single point, 2 runs (32 atoms, 6 k-points, spin-polarised, light settings): 2.4 to 3.8 min each on 32 vCPUs (AMD EPYC).", "The learned potential PET-OMat, finite-difference Hessian to precondition DFT's relaxation, 3 runs (32 atoms): 13 to 16 s each on 4 vCPUs (Intel Xeon), summing to 42 s.", "VASP, rev-vdW-DF2 relaxation, 3 runs (32 atoms): from 8.7 min (6 k-points, 5 steps) to 13 min (24 k-points, 3 steps) on 32 vCPUs (AMD EPYC), summing to 33 min.", "VASP, rev-vdW-DF2 single point with band energies (32 atoms, 12 k-points, bands at 104 k-points): 22 min on 32 vCPUs (AMD EPYC).", "Together these used 33 vCPU-hours."]}}